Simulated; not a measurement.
{"formula": "Lu3Rh9Sn3Si2", "space_group": "P-62m", "property": "plasma frequency and Fermi velocity", "method": {"name": "r²SCAN", "program": "The DFT code and BoltzTraP2 26.3.1", "known_error": "In our tests on 28 metals, its plasma frequencies missed the measured ones by 13% in the median and were mostly too high, most of all in the magnets Fe and FeSn, at 1.7 and 2.6 times the measured."}, "notes": ["BoltzTraP2 interpolated the bands from 196 irreducible k-points. The sums over the Fermi surface are at 300 K, without spin–orbit coupling. The plasma frequency is Drude's, unscreened. All electrons are taken to have one mean free path λ, which isn't calculated. Correlations that make electrons heavier are left out."], "structure": {"cell": {"a": 9.672, "c": 3.466}, "sites": [["Lu", "3f", 0.4006, 0, 0], ["Rh", "3g", 0.1668, 0, 0.5], ["Rh", "6k", 0.1838, 0.7011, 0.5], ["Sn", "3f", 0.7606, 0, 0], ["Si", "2c", "1/3", "2/3", 0]], "relaxed_in": "r²SCAN", "starting_structure": "a calculated one from the Open Quantum Materials Database"}, "values": {"plasma_frequency_eV": 2.52, "rms_fermi_velocity_1e5_m_per_s": 4.57, "resistivity_times_mean_free_path_1e-16_ohm_m2": 38.4, "lowest_plasma_frequency_eV": 1.51, "highest_plasma_frequency_eV": 3.8, "resistivity_times_mean_free_path_along_best_axis_1e-16_ohm_m2": 18.0, "resistivity_times_mean_free_path_along_worst_axis_1e-16_ohm_m2": 88.5}, "ground_state": {"method": "r²SCAN", "program": "dft", "energy_above_hull_meV_per_atom": 0, "magnetic_order": "none"}, "notes_on_the_results": {"notes": ["The plasma frequency is 1.51 eV in the ab plane and 3.80 along c, with a root mean square of 2.52. On their own k-mesh, these sums have 0.19 states per eV and atom at the Fermi level.", "The resistivity times λ is 88.5 × 10⁻¹⁶ Ω m² in the ab plane and 18.0 along c, with a harmonic mean of 38.4."]}, "run_times": {"this_property": ["r²SCAN single point with band energies, 5 runs (17 atoms, 176 k-points): from 18 s (bands at 35 k-points) to 75 s (bands at 320 k-points) on 16 vCPUs, summing to 4.0 min.", "BoltzTraP2, band interpolation and Boltzmann transport, 3 runs (17 atoms): from 3 s (9 bands, 35 irreducible k-points) to 4 s (11 bands, 196 irreducible k-points) on 4 vCPUs (AMD EPYC), summing to 11 s.", "Together these used 64 vCPU-minutes."]}}